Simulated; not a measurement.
{"what": "Decomposition of PtF6 in the gas", "formula": "PtF6", "about": "The first step by which one uncharged molecule falls into two, in the gas, which competes with atomic layer deposition. Routes of several steps, chains of radicals, reactions between molecules and those on surfaces weren't searched, and any of them can be far faster. The molecule is a precursor, a co-reactant or a possible by-product of a cycle that deposits a conductor, and may never have been made. Formulas show which atoms are joined, and no multiple bonds.", "method": {"program": "The DFT code, in Gaussian basis sets, with all electrons and scalar relativity (X2C), but for the values that are marked as in plane waves.", "search": "The learned potential OrbMol-v2 searched each species' shapes, conformers and spins. It also ranked the breaking of every bond outside a ring, and the usual eliminations, in which an atom or group moves through a ring of up to six to another that then leaves. It sought the saddles of up to six with low products. DFT followed the loss of each ligand from a metal, and what the potential found likeliest of the rest. Retro-ene steps, those that break two bonds of a ring, and most within one alkyl group weren't searched.", "structures": "The lowest few forms of each low spin, and the saddles, were relaxed in PBE0-D3(BJ), which also gave the harmonic vibrations. That used x2c-TZVPPall on C and H, and the energies' basis on other atoms.", "energies": "Single points on those structures, each with a search for lower electronic states, in x2c-TZVPPall (quadruple zeta from K on) with added diffuse functions, and with no counterpoise correction. Open shells are unrestricted, and so is a singlet where that lowers it. Each species has the spin that is lowest in ωB97M-V, which is the main method, and a saddle has the molecule's. ωB97M(2) is a double hybrid, which can fail badly for a partly filled d shell.", "CCSD(T)": "On restricted Hartree–Fock orbitals, in x2c-TZVPPall, plus MP2's change on going to x2c-QZVPPall with added diffuse functions. Hf to Hg instead have cc-pwCVTZ-PP and cc-pwCVQZ-PP, with core potentials. The valence is correlated, with any shells just under it. It isn't extrapolated to a complete basis.", "plane_waves": "Four functionals that are used on metals' surfaces are shown for comparison, and enter no rate. They are PAW single points on the same structures and spins, with 10 Å or more between periodic images, and cutoffs centred on 510 or 570 eV. RPBE has no dispersion, and optB88-vdW is close kin to rev-vdW-DF2, so their agreement shows little.", "thermal_terms": "An ideal gas of rigid rotors with unscaled harmonic vibrations, in one conformer. The entropy of modes under about 100 cm⁻¹ is damped by Grimme's formula. All the methods share these terms, and the spin–orbit shift.", "charges_and_bond_orders": "Intrinsic charges come from the DFT code's own form of intrinsic atomic orbitals, and bond orders are Wiberg–Mayer indices in similar orbitals.", "rates": "A channel with a saddle has transition-state theory's rate, with no tunnelling. One without is a rough ceiling, as no path was calculated: the equilibrium constant, times the rate at which its products would rejoin at every collision of hard spheres 5 Å across. That ceiling and kT/h cap every channel. A barrier to rejoining, a change of spin or the need to line up can make the real rate lower by powers of ten. Each is then slowed to 100 Pa of N2 by Lindemann and Hinshelwood's formula, with strong collisions and harmonic states. They're forward rates alone, and an error of 10 kJ/mol changes one 8-fold at 300 °C. The shared entropies' error can be tenfold too, and isn't in the spread."}, "check_against_measurements": "On 30 measured transition metals' bond enthalpies (nearly all to F, Cl or methyl, and none of them to Zr or Hf), ωB97M-V is off by a mean of 18 kJ/mol (4.8%), and passes the marks that were set beforehand. Those had too few cases like this molecule's fastest channel to check it. Against 5 measured rates of silanes' and aluminium alkyls' eliminations at high pressure, the rates were off by a mean factor of 18.1 in ωB97M-V, 19.8 in PBE0-D3(BJ) and 86.0 in r²SCAN-D4. As free-energy barriers, in ωB97M-V, 8 differences between them of over 0.2 eV (0.68 on average) were 29% off, and 100% had the right sign. So ωB97M-V missed our pass mark (tenfold, with differences under 50% off and 85% right in sign). No transition metal's rate was checked, nor the slowing at low pressure.", "searched": {"starts_of_the_molecule": 48, "channels_ranked_by_the_learned_potential": 2, "saddles_sought": 1, "saddles_that_it_found": 1}, "doubts": ["Some of these results are doubtful; see the notes after them."], "channels": [{"reaction": "PtF6 → PtF5 + F", "how": "a ligand leaves the metal", "products_less_the_molecule": {"enthalpy_at_298_K_kJ_per_mol": {"ωB97M-V": 183.4, "PBE0-D3(BJ)": 210.2, "r²SCAN-D4": 271.7, "ωB97M(2)": 201.2, "CCSD(T)": 183.8}, "agreement": "They agree on its sign, and span 88 kJ/mol, or 48% of ωB97M-V's.", "the_same_in_plane_waves": {"rev-vdW-DF2": 298.4, "r²SCAN+rVV10": 275.6, "optB88-vdW": 289.9, "RPBE": 252.1}, "spin–orbit_shift_within_those_kJ_per_mol (self-consistent two-component PBE0's)": 1.0, "PBE0-D3(BJ)_entropy_at_298_K_and_1_bar_J_per_mol_K": 170}, "ceiling_on_the_forward_rate_at_300_°C": {"log10_per_s_in_100_Pa_of_N2": {"ωB97M-V": -0.1, "PBE0-D3(BJ)": -1.9, "r²SCAN-D4": -6.4, "ωB97M(2)": -1.3, "CCSD(T)": -0.2}, "in_ωB97M-V": {"at_high_pressure": {"log10_per_s": 2.0, "Arrhenius_energy_kJ_per_mol": 179, "log10_of_the_prefactor_per_s": 18.3}, "log10_of_the_share_of_10_Pa_of_this_reactant_that_this_step_alone_would_split_at_equilibrium": -2.0}}}], "these_channels_together": {"conditions": "10 Pa of the vapour in 100 Pa of N2. In ωB97M-V at 300 °C the fastest is PtF6 → PtF5 + F, which has only a ceiling. It's for single molecules, with no oligomer counted.", "fastest_of_them_at_300_°C": "the same in every method", "log10_of_the_ceiling_on_the_forward_rate_per_s": {"100 °C": {"ωB97M-V": -7.7, "PBE0-D3(BJ)": -10.9, "r²SCAN-D4": -19.2, "ωB97M(2)": -9.8, "CCSD(T)": -7.7}, "200 °C": {"ωB97M-V": -3.0, "PBE0-D3(BJ)": -5.3, "r²SCAN-D4": -11.3, "ωB97M(2)": -4.5, "CCSD(T)": -3.0}, "300 °C": {"ωB97M-V": -0.1, "PBE0-D3(BJ)": -1.9, "r²SCAN-D4": -6.4, "ωB97M(2)": -1.3, "CCSD(T)": -0.2}, "400 °C": {"ωB97M-V": 1.7, "PBE0-D3(BJ)": 0.3, "r²SCAN-D4": -3.2, "ωB97M(2)": 0.8, "CCSD(T)": 1.7}}, "spread_across_methods_in_powers_of_ten": {"100 °C": 11.5, "200 °C": 8.3, "300 °C": 6.3, "400 °C": 4.9}, "°C_at_which_the_ceiling_on_the_forward_rate_reaches_0.01_per_s": {"ωB97M-V": 230, "PBE0-D3(BJ)": 295, "r²SCAN-D4": 450, "ωB97M(2)": 275, "CCSD(T)": 230}, "°C_at_which_PtF6 → PtF5 + F_alone_would_split_1%_of_10_Pa_of_its_reactant_at_equilibrium": {"ωB97M-V": 295, "PBE0-D3(BJ)": 380, "r²SCAN-D4": 575, "ωB97M(2)": 355, "CCSD(T)": 300}}, "species": [{"species": "PtF6", "spin_in_ωB97M-V": "triplet", "spins_relaxed_in_DFT": ["singlet", "triplet", "quintet"], "other_low_spins'_electronic_energies_over_it_kJ_per_mol": {"broken-symmetry singlet": {"ωB97M-V": 18.3, "PBE0-D3(BJ)": 16.8, "r²SCAN-D4": 14.2, "ωB97M(2)": 17.2}}, "in_PBE0-D3(BJ)": {"ligands": [{"ligand": "F", "count": 2, "distances_Å": {"Pt–F": [1.824]}, "summed_bond_order": 0.65, "intrinsic_charge_e": -0.38}, {"ligand": "F", "count": 4, "distances_Å": {"Pt–F": [1.853]}, "summed_bond_order": 0.61, "intrinsic_charge_e": -0.42}], "centre's_charge_e": {"intrinsic": 2.44, "Bader": 2.61}, "dipole_moment_D": 0.0, "highest_filled_level_eV": -11.02, "orbital_gap_eV": 2.51, "zero_point_energy_kJ_per_mol": 38.2, "entropy_at_298_K_J_per_mol_K": 347, "atoms_Å": "Pt 0.000 0.000 0.000; F -0.534 1.142 -1.319; F -0.676 1.159 1.277; F -1.638 -0.862 -0.084; F 0.676 -1.159 -1.278; F 0.533 -1.142 1.319; F 1.637 0.863 0.084"}}, {"species": "PtF5", "spin_in_ωB97M-V": "doublet", "spins_relaxed_in_DFT": ["doublet", "quartet", "sextet"], "in_PBE0-D3(BJ)": {"ligands": [{"ligand": "F", "count": 4, "distances_Å": {"Pt–F": [1.855]}, "summed_bond_order": 0.6, "intrinsic_charge_e": -0.47}, {"ligand": "F", "count": 1, "distances_Å": {"Pt–F": [1.841]}, "summed_bond_order": 0.8, "intrinsic_charge_e": -0.33}], "centre's_charge_e": {"intrinsic": 2.2, "Bader": 2.3}, "atoms_Å": "Pt 0.000 0.000 0.000; F 0.596 1.259 -1.226; F -0.746 1.356 1.024; F -0.477 -1.238 1.297; F 0.865 -1.336 -0.954; F -1.570 -0.261 -0.925"}}, {"species": "F", "spin_in_ωB97M-V": "doublet"}], "relaxed_again_in_plane_waves": {"method": "From the same search, relaxed in rev-vdW-DF2 with the spin held, and with vibrations by finite differences. Its entropy is harmonic, at 1 bar, with softer modes raised to 50 cm⁻¹.", "species": [{"species": "PtF6", "in_rev-vdW-DF2": {"spin": "triplet", "entropy_at_298_K_J_per_mol_K": 377, "wavenumbers_cm⁻¹_(imaginary_as_negative)": "122 122 122 212 212 212 271 271 271 496 496 628 661 661 661"}, "other_low_spins'_electronic_energies_over_it_kJ_per_mol": {"singlet": {"rev-vdW-DF2": 13.5, "r²SCAN+rVV10": 15.2, "optB88-vdW": 13.0, "RPBE": 13.2}}, "the_singlet_was_relaxed_as_a_closed_shell_and_its_energy_has_opposed_spins_in": ["rev-vdW-DF2", "r²SCAN+rVV10", "optB88-vdW", "RPBE"]}]}, "notes_on_the_results": {"doubts": ["PtF6 has a degenerate ground state, whose spin–orbit lowering (about 36 kJ/mol to first order) is treated only roughly, and may be off by half or more. Every method shares that error."]}, "run_times": ["search over shapes, conformers and spins, with the learned potential OrbMol-v2, 2 runs (6 to 7 atoms): 24 to 41 s each on 4 vCPUs (AMD EPYC).", "rev-vdW-DF2 relaxations and vibrations in plane waves, in the DFT code (7 atoms): 6,057 s on 8 vCPUs (AMD EPYC).", "single points in four functionals in plane waves, in the DFT code, 6 runs (1 to 7 atoms): 52 to 842 s each on 8 vCPUs (AMD EPYC).", "PBE0-D3(BJ) relaxations and vibrations, in the DFT code, 3 runs (1 to 7 atoms): 5 to 7,091 s each on 4 vCPUs (AMD EPYC).", "single points in four functionals, with PBE0's charges and bond orders, in the DFT code, 4 runs (1 to 7 atoms): 7 to 418 s each on 4 vCPUs (AMD EPYC).", "survey of the ways to fall apart, with the learned potential OrbMol-v2 (7 atoms): 38 s on 4 vCPUs (AMD EPYC).", "PBE0 single points without and with spin–orbit coupling, in the DFT code, 3 runs (2 to 7 atoms): 4 to 73 s each on 4 vCPUs (AMD EPYC).", "CCSD(T) in a triple-zeta basis, and MP2 in a quadruple-zeta one, in the DFT code, 3 runs (6 to 7 atoms): 604 to 1,585 s each on 16 vCPUs (AMD EPYC, Intel Xeon).", "CCSD(T) in a triple-zeta basis, and MP2 in a quadruple-zeta one, in the DFT code (1 atoms): 4 s on 4 vCPUs (AMD EPYC).", "search for a saddle point, with the learned potential OrbMol-v2 (7 atoms): 78 s on 4 vCPUs (AMD EPYC)."]}